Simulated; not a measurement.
{"formula": "YbBO3", "space_group": "R-3c", "property": "Bader charges", "method": {"name": "r²SCAN, with Bader's analysis of the density", "program": "our DFT code", "known_error": "In our tests on over 100 crystals, our DFT code's and VASP's mean charges of an element differed by 0.01 e in the median, and by about 0.3 e at most, in perchlorates, where our DFT code's match a calculation with all the electrons."}, "notes": ["A Bader charge is not an oxidation state: in a salt it's usually smaller, and in an alloy it also counts how the atoms share the space.", "Our own script averages the atoms' charges, and gives any maximum of the density on a bond between two like atoms of a non-metal or metalloid to those atoms.", "The values leave out spin–orbit coupling.", "The remaining notes are on the crystal's structure and ground state.", "The measured crystal that matches it was made under high pressure, and may be only metastable at normal pressure.", "A real form can lie above another if it is made at high pressure or temperature. DFT can also misrank two forms, as r²SCAN puts rutile above anatase, and hcp Co above bcc.", "r²SCAN binds trivalent Yb too weakly, by about 0.6 eV for each Yb atom beyond its usual error, and divalent YbCl₂ by 0.4, in our tests against measurement. It also puts Yb's filled 4f levels too high, which narrows the gap of a compound of divalent Yb or closes it.", "Beside the open 4f shell of trivalent Ce, Eu or Yb, the gap in r²SCAN usually opens at the 4f levels, and was 4 to 8 times too narrow in our tests on five oxides.", "r²SCAN can choose the wrong magnetic order, or give one to a crystal that really has none."], "caution": "The crystal's structure or ground state is in some doubt; see the notes after the results.", "values": {"mean_charges_e": {"Yb": 2.25, "B": 2.42, "O": -1.55}, "mean_basin_volumes_Å3": {"Yb": 12.3, "B": 1.6, "O": 14.4}}, "structure": {"cell": {"a": 4.923, "c": 16.308}, "sites": [["Yb", "6b", 0, 0, 0], ["B", "6a", 0, 0, 0.25], ["O", "18e", 0.2798, 0, 0.25]], "relaxed_in": "r²SCAN", "starting_structure": "a calculated one from the Materials Project"}, "ground_state": {"method": "r²SCAN", "program": "our DFT code", "energy_above_hull_meV_per_atom": 35, "magnetic_order": "antiferromagnetic", "kind_of_order_is_decided_in_this_method": false}, "notes_on_the_results": {"notes": ["The remaining notes are on the crystal's structure and ground state.", "The crystal lies 35 meV per atom above another structure of this formula, one built by analogy with a form of ErBO₃, in space group C2/c.", "The magnetic order is undecided, since the lowest states are too close to rank with confidence.", "The gap depends on the order: in r²SCAN and on the same k-points, another state, with a net moment of 1.0 μB per formula unit, has a gap that is 0.16 eV narrower.", "In its magnetic order, a distortion strains the crystal by up to 1.0% and shifts atoms by up to 0.02 Å, which is averaged out in the structure that is given."]}, "run_times": {"this_property": ["Our DFT code, r²SCAN single point with Bader charges (20 atoms, 216 k-points, spin-polarised): 4.8 min on 16 vCPUs (AMD EPYC)."]}}